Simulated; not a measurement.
{"formula": "SrNiGa3", "space_group": "I4mm", "property": "relaxed structure and formation energy", "method": {"name": "r²SCAN", "program": "dft", "known_error": "On alloys and other crystals with few anions or none in our tests, it missed measured formation enthalpies by 0.05 eV per atom and volumes by 1.5% on average. Its competing phases and elements may have used any of our builds. Put on one zero, their energies agreed within 0.13 meV per atom in nine of ten, but about one magnetic run in fifty ended in another state."}, "notes": ["A learned potential took the relaxation's first steps, and DFT finished it. No distortion of lower symmetry was looked for, except any that an order of spins or orbitals brings, so the crystal may be unstable against one.", "The hull is built from a list of measured and predicted phases of these elements, in the same method. Most of those were relaxed by a learned potential and then loosely by DFT, which in a few left the potential's cell as it was.", "In our tests the cohesive energies of 22 transition metals missed by 0.4 eV per atom on average, and a compound carries its elements' errors in proportion.", "The states at the Fermi level are averaged over about 0.1 eV.", "A label such as Ga1 counts that element's sites, in the structure's order.", "The formation energy is relative to fcc Sr (ferromagnetic in r²SCAN, unlike the real metal; the moments lower that metal by about 8 meV per Sr atom), ferromagnetic fcc Ni and α-Ga."], "structure": {"cell": {"a": 4.313, "c": 10.293}, "sites": [["Sr", "2a", 0, 0, 0], ["Ni", "2a", 0, 0, 0.3639], ["Ga", "2a", 0, 0, 0.5972], ["Ga", "4b", 0, 0.5, 0.2581]], "relaxed_in": "r²SCAN", "before_relaxation": {"source": "a calculated one from the Alexandria database", "space_group": "I4mm", "cell": {"a": 4.325, "c": 10.54}, "sites": [["Sr", "2a", 0, 0, 0], ["Ni", "2a", 0, 0, 0.3668], ["Ga", "2a", 0, 0, 0.5973], ["Ga", "4b", 0, 0.5, 0.2578]]}}, "values": {"formation_energy_eV_per_atom": -0.46, "energy_above_hull_meV_per_atom": 69, "cohesive_energy_eV_per_atom": 3.45, "band_gap_eV": 0.0, "states_at_fermi_level_per_eV_per_atom": 0.48, "unenhanced_sommerfeld_coefficient_mJ_per_K2_per_mol_of_atoms": 1.12, "density_g_per_cm3": 6.17, "volume_Å3_per_atom": 19.15, "magnetic_order": "none", "dimensions_of_bonding": 3, "is_polar": true, "nearest_neighbours_Å": {"Ni–Ga": 2.4, "Sr–Ga": 3.21}, "neighbours": {"Sr": "12 Ga (4 at 3.21, 4 at 3.29 and 4 at 3.42 Å) and 4 Ni at 3.36 Å", "Ni": "5 Ga (1 at 2.40 and 4 at 2.42 Å) and 4 Sr at 3.36 Å", "Ga1": "1 Ni at 2.40 Å, 4 Ga at 2.72 Å and 4 Sr at 3.21 Å", "Ga2": "2 Ni at 2.42 Å (126° apart), 6 Ga (2 at 2.72 and 4 at 3.05 Å) and 4 Sr (2 at 3.29 and 2 at 3.42 Å) [distorted cuboctahedron]"}, "lowest_mixture_of_other_formulas": [{"formula": "SrGa2", "space_group": "P6/mmm", "share_of_atoms": 0.45, "formation_energy_eV_per_atom": -0.602, "structure_is_from": "the Materials Project"}, {"formula": "SrNi2Ga3", "space_group": "Cmcm", "share_of_atoms": 0.3, "formation_energy_eV_per_atom": -0.506, "structure_is_by_analogy": true}, {"formula": "Ni2Ga3", "space_group": "P-3m1", "share_of_atoms": 0.25, "formation_energy_eV_per_atom": -0.426, "structure_is_from": "the Materials Project"}], "energy_above_that_mixture_meV_per_atom": 69}, "notes_on_the_results": {"notes": ["Another structure of this formula, one built by analogy with a form of SrPdGa₃, in space group Cmcm, lies 12 meV per atom below the crystal. That structure has a formation energy of −0.472 eV per atom and 19.0 Å³ per atom, and is listed with 10 atoms in its primitive cell. On its own mesh of k-points, that structure's gap is zero in r²SCAN.", "No lower state came from starting with parallel or opposed spins."]}, "run_times": {"relaxation_and_ground_state": ["The learned potential PET-OMat, first guess at the structure, which DFT may not use (5 atoms): 6 s on 4 vCPUs (AMD EPYC).", "r²SCAN single point, 11 runs: from 4 s (5 atoms, 400 k-points, light settings) to 23 s (10 atoms, 196 k-points, spin-polarised, light settings) on 4 vCPUs, summing to 1.8 min.", "r²SCAN single point (10 atoms, 256 k-points, spin-polarised, light settings): 11 s on 16 vCPUs (Intel Xeon).", "r²SCAN relaxation (5 atoms, 400 k-points, 5 steps): 10 s on 4 vCPUs (AMD EPYC).", "r²SCAN single point with band energies (5 atoms, 512 k-points, bands at 199 k-points): 28 s on 4 vCPUs (Intel Xeon).", "Together these used 13 vCPU-minutes."]}}